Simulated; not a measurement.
{"material": "amorphous Al₈₀Si₁₂B₈ oxynitride with 27% N", "nominal_atomic_percent": {"Al": 33.69, "B": 3.37, "N": 15.63, "O": 42.26, "Si": 5.05}, "how_its_cells_were_made": "The learned potential PET-MAD-S 1.6 cooled 6 melts of about 101 atoms (starting temperature 3500 to 4000 K) at 96 to 110 K/ps, with its pressure corrected to DFT's, to 45% of their starting temperature, and then to 300 K in a few ps. VASP, in r²SCAN+rVV10 without spin, then relaxed each glass's atoms and volume at 0 K. Springs kept the hot anions from pairing. So fast a quench leaves more disorder than a real glass has, and the composition may really crystallise or unmix.", "cell": "Number 5 of 6. One cell's values scatter about the glass's.", "atoms_in_the_cell": {"Al": 33, "B": 3, "N": 16, "O": 42, "Si": 6}, "structure": {"method": "A learned potential's quench, last relaxed in r²SCAN+rVV10 by our DFT code.", "cubic_cell_side_angstrom": 10.25, "positions_angstrom": {"Al": [[7.36, 1.26, 1.99], [9.03, 6.46, 1.38], [4.7, 9.5, 7.41], [5.9, 4.71, 8.59], [2.1, 9.36, 1.23], [6.76, 7.21, 6.52], [7.31, 4.69, 4.57], [9.16, 7.39, 8.43], [2.8, 3.52, 7.68], [4.54, 5.14, 3.19], [1.87, 6.13, 1.54], [7.99, 7.81, 3.96], [8.35, 10.02, 7.73], [1.35, 9.18, 7.46], [4.41, 0.72, 1.21], [4.03, 7.95, 2.61], [6.53, 2.17, 6.5], [3.26, 6.1, 9.01], [7.53, 0.54, 4.69], [3.94, 6.99, 5.73], [2.61, 2.15, 5.09], [2.28, 3.2, 2.25], [8.8, 2.35, 9.64], [10.15, 0.97, 2.14], [0.26, 5.2, 9.19], [1.39, 6.25, 6.87], [8.91, 4.21, 6.66], [9.34, 3.68, 1.55], [9.86, 2.63, 4.25], [5.19, 2.46, 3.65], [1.8, 1.47, 10.05], [6.63, 4.11, 1.55], [0.08, 5.69, 4.06]], "B": [[0.64, 7.7, 4.97], [7.47, 8.61, 1.25], [4.44, 8.6, 10.13]], "N": [[1.06, 8.94, 5.5], [4.21, 9.18, 1.2], [0.47, 2.81, 2.57], [7.77, 2.71, 0.94], [8.65, 1.32, 3.41], [4.39, 7.15, 9.9], [0.81, 2.19, 5.64], [4.7, 1.76, 9.94], [5.22, 6.61, 2.28], [10.21, 0.24, 7.76], [6.11, 4.02, 3.37], [4.05, 4.36, 8.86], [1.7, 9.67, 9.6], [9.25, 4.36, 4.75], [1.37, 6.43, 5.11], [10.12, 1.23, 0.17]], "O": [[6.84, 7.79, 0.35], [1.46, 4.72, 7.78], [4.85, 9.41, 9.11], [7.25, 3.75, 6.1], [0.62, 7.58, 7.82], [3.59, 8.29, 4.41], [2.63, 0.99, 1.4], [7.53, 0.92, 9.01], [7.39, 9.92, 1.31], [1.78, 5.89, 10.04], [9.39, 2.8, 7.77], [9.66, 7.43, 4.32], [6.4, 2.99, 8.27], [5.5, 0.86, 7.41], [9.07, 9.0, 9.37], [5.24, 8.1, 6.46], [2.35, 7.71, 2.02], [6.03, 1.59, 4.91], [2.76, 4.94, 2.45], [2.96, 0.56, 4.45], [3.08, 6.7, 7.3], [6.37, 5.25, 0.04], [8.2, 5.04, 1.98], [2.46, 3.14, 0.39], [9.84, 3.88, 10.11], [3.58, 2.88, 6.32], [4.37, 5.63, 4.85], [9.35, 5.6, 7.67], [7.14, 9.16, 4.47], [7.9, 0.9, 6.39], [8.26, 7.85, 2.18], [9.45, 6.51, 9.97], [8.01, 8.27, 7.28], [3.04, 9.62, 6.8], [7.27, 6.48, 4.93], [5.59, 1.3, 2.37], [0.25, 5.87, 2.25], [6.47, 5.91, 7.58], [0.63, 9.68, 2.14], [3.42, 2.82, 3.6], [4.79, 3.83, 1.31], [1.74, 2.14, 8.29]], "Si": [[5.96, 1.48, 8.88], [4.06, 3.33, 10.24], [5.66, 6.66, 0.65], [0.41, 1.83, 7.23], [0.05, 10.04, 9.52], [2.6, 9.44, 5.13]]}}, "density": {"method": "The volume that VASP's r²SCAN+rVV10 gave after the learned potential's quench.", "known_error": "It was 4% from the measured density (root mean square) in 45 oxide glasses and dense films.", "g_per_cm3": 3.06}, "thermal_conductivity": {"method": "Calculated by the harmonic theory of Allen and Feldman, in r²SCAN+rVV10 without spin, by our plane-wave PAW DFT code. That relaxed the cell's atoms again at its volume, to 0.003 eV/Å, and found its force constants by perturbation theory, at 500 eV and Γ. They were interpolated to 4×4×4 wavevectors, with the long-ranged forces of the Born charges. A mode's diffusivity sums its couplings to the others by the heat flux, and we gave that sum's delta function a Gaussian's standard deviation of 1.6 meV, which is four spacings of the lower half of the modes. The modes have Bose–Einstein statistics, and the structure is frozen at every temperature. Anharmonicity, the long free paths of sound waves, any electrons' heat and a film's interfaces are left out.", "known_error": "It usually reads low, and it failed its check on films. For about 55 bulk oxide glasses at room temperature, it gave a median 0.8 of the measured value, and 0.65 to 1.1 for eight in ten. About a quarter of those were measured as diffusivities, which we multiplied by our own heat capacities. For 19 oxide and nitride films the median was 0.8 too, but that range was 0.5 to 1.6, and it predicted the changes between one laboratory's films no better than assuming none. In–Zn and In–Ga–Zn oxides read 0.45 to 0.75, and no oxide of Hf or Zr could be checked. Other temperatures are nearly unchecked, and the cold values can be much lower still, as Si₃N₄'s was at 100 K.", "cautions": ["Some of these results are doubtful; see the notes after them."], "at_300_k_w_per_m_k": 1.36, "along_x_y_and_z_at_300_k_w_per_m_k": [1.23, 1.46, 1.39], "by_temperature_w_per_m_k": {"100 K": 0.524, "150 K": 0.83, "200 K": 1.06, "250 K": 1.23, "300 K": 1.36, "400 K": 1.52, "500 K": 1.61, "600 K": 1.67}, "notes_on_the_results": {"cautions": ["In this cell, halving or doubling the Gaussian changes the value at 100 K by 11%."]}}, "dielectric_response": {"method": "Perturbation theory in r²SCAN+rVV10 by our DFT code, on a shifted 2×2×2 mesh, with the ions' part from the harmonic modes at Γ. One soft mode can dominate that part in a cell.", "known_error": "These weren't themselves checked against measurements. In 356 oxide cells both constants were a median 2% above those of a method in VASP, whose static constant erred by about 25% against measured oxides. That one was 1.6 to 1.8 times too high for five of nine films with much La or Zr, and only 0.4 to 0.6 of the four highest measured constants, those of Nb₂O₅, SrTa₂O₆, LaLuO₃ and a bismuth borate.", "electronic_dielectric_constant": 3.18, "static_dielectric_constant": 9.15, "mean_born_charges_e": {"Al": 2.76, "B": 2.14, "N": -2.2, "O": -1.91, "Si": 3.03}}, "run_times": ["r²SCAN+rVV10 relaxation, perturbation theory with a field and Allen–Feldman sums in our DFT code (100 atoms): 221 s on 16 vCPUs (AMD EPYC)."]}